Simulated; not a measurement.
{"formula": "CeGdCl3", "space_group": "C2/m", "property": "band gap", "method": {"name": "HSE06, without phonons or spin–orbit coupling", "program": "dft", "known_error": "We have no test on such magnets, and in our tests on 44 magnetic insulators of 3d metals HSE06 missed the measured gap by 0.7 eV on average."}, "notes": ["Whether the gap is direct is judged in the zone of the magnetic cell, which is twice as large as the crystal's primitive cell and folds its bands.", "HSE06 with spin–orbit coupling isn't set up here for magnets.", "Spin–orbit coupling, which is left out, splits a partly filled f shell, and may change this gap markedly.", "The remaining notes are on the crystal's structure and ground state.", "r²SCAN+U can choose the wrong magnetic order, or give one to a crystal that really has none."], "caution": "The crystal's structure or ground state is in some doubt; see the notes after the results.", "structure": {"cell": {"a": 15.572, "b": 4.038, "c": 10.324, "beta": 117.36}, "sites": [["Ce", "4i", 0.0906, 0, 0.4442], ["Gd", "4i", 0.3597, 0, 0.2026], ["Cl", "4i", 0.1609, 0, 0.0065], ["Cl", "4i", 0.2687, 0, 0.3771], ["Cl", "4i", 0.4588, 0, 0.7768]], "relaxed_in": "r²SCAN+U (U = 1 eV on Ce)", "starting_structure": "a calculated one from the Open Quantum Materials Database"}, "values": {"band_gap_eV": 1.02, "gap_type": "indirect", "least_direct_gap_eV": 1.1, "band_gap_with_spin_orbit_eV": null, "sizes_of_the_largest_moments_within_atomic_spheres_μB": {"Gd": 7.08, "Ce": 1.02}}, "ground_state": {"method": "r²SCAN+U", "program": "dft", "energy_above_hull_meV_per_atom": 50, "band_gap_eV": 0.56, "magnetic_order": "antiferromagnetic"}, "notes_on_the_results": {"notes": ["The remaining notes are on the crystal's structure and ground state.", "An order of the f orbitals strains the crystal by up to 0.6% and shifts atoms by up to 0.02 Å, which is averaged out in the structure that is given."]}, "run_times": {"this_property": ["HSE06 single point with band energies, with its SCF unconverged, 2 runs (20 atoms, 18 k-points, bands at 9 k-points, spin-polarised): 2.5 to 5.1 min each on 32 vCPUs (Intel Xeon).", "PBEsol+U single point, 2 runs (20 atoms, 8 k-points, spin-polarised): 72 s to 12 min each on 4 vCPUs (Intel Xeon).", "PBEsol+U search for the lowest filling of the orbitals (20 atoms, 8 k-points, spin-polarised, light settings): 4.7 min on 4 vCPUs (Intel Xeon).", "HSE06 single point with band energies (20 atoms, 18 k-points, bands at 9 k-points, spin-polarised): 57 min on 32 vCPUs (Intel Xeon).", "Together these used 36 vCPU-hours."]}}